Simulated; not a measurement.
{"formula": "Cs2SrU3Se8", "space_group": "R3m", "property": "orbital make-up of the electronic states", "method": {"name": "r²SCAN+rVV10, with Löwdin's projections of the states", "program": "our DFT code", "known_error": "In our tests on 61 crystals, our DFT code and VASP agreed within 0.05 eV on a centre and 1 point on a share nine times in ten, but another choice of orbitals often changes a share by 10 to 60% of itself, and typically moves a centre by 0.1 eV, or by 0.3 for an early metal's d and 0.7 for a metal's p."}, "notes": ["Our DFT code projects the states on free atoms' orbitals, made orthogonal by Löwdin's method, and our own script averages over energy, so counts and shares are approximate.", "A shell's centre is the mean energy of the middle 80% of its filled states, over all its element's atoms, and its marks are the means around their 10% and 90% points. Its count includes its share of the bonds, so a formally empty shell has one too.", "Energies are from the valence-band top, and states are counted down to −12 eV, or −17 for Cs 5p, U 6d and Se 4p. A shell may have gaps between its marks, so its centre is a mean and needn't be a level. Weight in a distant band can pull a mark far out, and the centre too.", "In reality the 5f states of U are much changed by spin–orbit coupling and by correlation, which are left out, so their figures are only a rough guide.", "The shares of the highest filled and the lowest empty state are means over any states that are degenerate with them. Those within 0.3 eV can differ, since a flatter band nearby can outweigh that state.", "The rest of the states lies in shells that aren't named, such as most elements' outer s, or in no orbital, as between the atoms. Most metals' empty p shells aren't projected on, so their neighbours' counts and shares take in part of that weight.", "The empty d shell of Sr is projected on for the shares, and not for the counts.", "The empty d shell of Cs isn't projected on, so the other atoms' shares take in part of that weight.", "The d shells of Sr and U are wide enough to take in part of the neighbours' states, so their weight in the filled states can be too high.", "These states are calculated without spin–orbit coupling, which would split Cs 5p and Se 4p.", "The remaining notes are on the crystal's structure and ground state.", "A partly filled 5f shell has several states in r²SCAN, and a calculation can end in one that is up to 0.1 eV per atom above the lowest, with another gap and another ranking of the magnetic orders.", "The ground state's moments on uranium are the spins alone, without the orbital moments that spin–orbit coupling brings. The real moments on uranium, and their order, may be quite different, or they may vanish.", "r²SCAN puts the filled 5f levels of uranium too high and the empty ones too low, so the real gap may be much wider than r²SCAN's.", "r²SCAN+rVV10 can choose the wrong magnetic order, or give one to a crystal that really has none."], "caution": "The crystal's structure or ground state is in some doubt; see the notes after the results.", "values": {"filled_shells": {"Cs 5p": {"electrons_per_atom": 6.0, "centre_eV": -9.02, "lower_mark_eV": -9.2, "upper_mark_eV": -8.8}, "U 6d": {"electrons_per_atom": 2.3, "centre_eV": null, "lower_mark_eV": null, "upper_mark_eV": -2.1}, "U 5f": {"electrons_per_atom": 2.9, "centre_eV": -0.87, "lower_mark_eV": -2.2, "upper_mark_eV": -0.1}, "Se 4p": {"electrons_per_atom": 4.6, "centre_eV": -2.43, "lower_mark_eV": -3.5, "upper_mark_eV": -1.6}}, "shares_within_0.3_eV_of_the_valence_band_top_percent": {"U 5f": 85, "Se 4p": 7, "U 6d": 6, "the rest": 2}, "shares_within_0.3_eV_of_the_conduction_band_bottom_percent": {"U 5f": 79, "Se 4p": 10, "U 6d": 7, "Sr 4d": 1, "the rest": 3}, "shares_of_the_highest_filled_state_percent": {"U 5f": 70, "U 6d": 15, "Se 4p": 13, "the rest": 2}, "shares_of_the_lowest_empty_state_percent": {"U 5f": 88, "U 6d": 6, "Se 4p": 4, "the rest": 2}, "other_spins_edge_below_the_valence_band_top_eV": 1.31, "other_spins_edge_above_the_conduction_band_bottom_eV": 1.12, "top_and_bottom_have_opposite_spins": false}, "structure": {"cell": {"a": 8.518, "c": 26.406}, "sites": [["Cs", "3a", 0, 0, 0], ["Cs", "3a", 0, 0, 0.3473], ["Sr", "3a", 0, 0, 0.5072], ["U", "9b", 0.1647, 0.8353, 0.8309], ["Se", "3a", 0, 0, 0.2186], ["Se", "3a", 0, 0, 0.773], ["Se", "9b", 0.1586, 0.8414, 0.1075], ["Se", "9b", 0.1826, 0.8174, 0.5581]], "relaxed_in": "r²SCAN+rVV10", "starting_structure": "a calculated one from the Alexandria database"}, "ground_state": {"method": "r²SCAN+rVV10", "program": "our DFT code", "energy_above_hull_meV_per_atom": 41, "magnetic_order": "ferromagnetic", "kind_of_order_is_decided_in_this_method": false}, "notes_on_the_results": {"notes": ["Part of U 6d lies far down, among the s bands, which pull its lower mark down to −12.5 eV, and can pull its centre too, which comes out at −4.13 eV, so neither is given as a value.", "The highest energy at which Cs 5p holds most of the states is −8.72 eV, and the next band begins 4.55 eV above that.", "The remaining notes are on the crystal's structure and ground state.", "The magnetic order is undecided, since the lowest states are too close to rank with confidence."]}, "run_times": {"this_property": ["Our DFT code, r²SCAN+rVV10 single point with density of states, 2 runs (14 atoms, 4×4×4 k-mesh, 8×8×8 k-mesh for the density of states, spin-polarised): 5.2 to 5.8 min each on 16 vCPUs (Intel Xeon).", "Of these, the runs added for the analysis of the shells (methods run: r²SCAN+rVV10) used 83 vCPU-minutes.", "Of these, the runs added for the analysis of the band edges (methods run: r²SCAN+rVV10) used 92 vCPU-minutes.", "A calculation may also rest on runs that weren't added for it."]}}